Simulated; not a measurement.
{"material": "amorphous SiO₂/largely crystalline HfO₂ with an oxide layer of 75% Th and 25% Al", "family": "dipole layers between amorphous silica and largely crystalline hafnia", "design": {"dopant": "Th", "codopant": "Al", "share": 25}, "added_cations_1e14_per_cm2": {"Al": 1.81, "Th": 5.44}, "method": "Learned potentials made this structure. NEP89 quenched the two films, and PET-MAD relaxed them, and then, with every mass set to 25 u, melted the middle of the stack at 5000 K, held it at 3200 K for 4.5 ps, cooled it to 1400 K in 9 ps and then to 100 K, and relaxed it. r²SCAN at 500 eV (PAW, Γ point, dipole correction) then relaxed it for up to 12 steps, towards 0.12 eV/Å. Atoms tagged 0 stayed where the potentials put them, and those tagged 2 moved as one body. The undoped stacks' and crystalline oxides' values were calculated beforehand in the DFT code, with the same PAW files. A threshold shift is the vacuum step of a blank, which is the same stack with a layer of HfO₂, less this stack's.", "check_against_measurements": "This method missed its check: for six elements, differences between mean shifts were 0.32 V off, where 0.25 was allowed and predicting no change gives 0.44. That supports a large change's direction, and not its size. The other quantities are unchecked. Measured with Al alone, in other stacks: +40 mV for each 10¹⁴/cm² (Suarez-Segovia et al., IEEE Electron Device Letters), and +0.12 V for 0.56 nm of its oxide (Zheng et al., IEEE Transactions on Electron Devices, 2022). No measured shift was compared for Th.", "limits": "There is no silicon channel, gate metal or fixed charge, and the layer was put at the interface by hand. The potentials have no explicit long-range electrostatics. PET-MAD's energies favour large dipoles more than r²SCAN's do, so it probably exaggerates differences between layers. The slab's free faces can set its gap. The melt's height is fixed by an assumed volume for each oxide, which the added thickness mostly repeats.", "note": "This is one small glass. Its step scatters from glass to glass by 0.6 to 1.2 V, depending on the layer, so only the mean of many is a prediction. A state's shares are as the DFT code divides it among the atoms, and another division would give other shares.", "zero_of_the_shifts": "The blank only adds HfO₂ to HfO₂, which should shift nothing, yet its vacuum step lies 0.26 ± 0.05 V from that of the stack with no layer, for an unknown cause. So the zero of these shifts is unsure by about that much, and those from the blank were mostly more negative than the measured ones. This layer's mean shift is negative from the blank and positive from the stack with no layer, so the calculation doesn't show which way it moves a threshold.", "threshold_shift_of_all_cells_V": {"mean": -0.252, "standard_error": 0.064, "cells": 127, "mean_from_the_stack_with_no_layer": 0.019}, "r2SCAN": {"vacuum_step_hafnia_less_silica_eV": -1.414, "slab_gap_eV": 3.294, "highest_filled_state_shares": {"Si": 0.0, "O": 0.95, "Hf": 0.03, "Al": 0.02, "Th": 0.0}, "lowest_empty_state_shares": {"Si": 0.0, "O": 0.43, "Hf": 0.56, "Al": 0.0, "Th": 0.01}, "threshold_shift_V": 0.563, "largest_force_left_eV_per_angstrom": 0.114, "dopants": {"Al": {"effective_coordination_number": 3.96, "oxygen_bond_angstrom": 1.781, "share_of_its_oxygens_on_Si": 0.14, "share_of_its_oxygens_on_Hf": 0.71}, "Th": {"effective_coordination_number": 5.74, "oxygen_bond_angstrom": 2.345, "share_of_its_oxygens_on_Si": 0.36, "share_of_its_oxygens_on_Hf": 0.48}}, "Si_O_Si_bridges": 44, "oxygens_on_one_Si": 8, "O_O_bonds": 0}, "structure_from_the_learned_potentials": {"cell_angstrom": [10.5, 10.5, 29.0], "elements": "Si O Si O O O O O O Si O O O O Si Si O Si O Si O O O O Si O Si Si O O Si O O Si Si Si O O O Si O Si O O O Si Si Si Si O O O O O O O O O O O Si Si O O Si O O Si O O O O O O O Hf Hf O O Hf O O O Hf O O Hf O Hf O O Hf O Hf O O Hf Hf O O Hf O O Hf O O O O Hf Hf Hf O O O O O Hf O Hf O O O O O O O O Hf Hf O O O Hf Hf Hf O O O O O O Hf Hf O Al O O O O O O O Th Th Th O Al O O O O Th Th O Th O O", "tags": "00010100001101010001111001111001111101100101001000011001000111011110001111212111112121212121211111221211212122221112212222211211122122121222122211111111111111111111111", "positions_angstrom": [[9.522, 5.212, 6.328], [1.116, 10.161, 7.538], [8.882, 2.516, 6.321], [9.191, 0.807, 13.16], [2.77, 6.05, 5.495], [5.952, 2.026, 10.775], [8.828, 3.955, 5.544], [6.67, 3.954, 8.894], [2.35, 8.626, 5.613], [1.227, 9.735, 5.949], [4.588, 6.131, 16.243], [6.954, 4.335, 12.646], [7.623, 1.512, 6.054], [4.642, 8.206, 10.086], [9.323, 7.994, 6.268], [3.37, 4.528, 9.063], [2.025, 3.406, 5.233], [4.542, 7.228, 8.778], [2.175, 1.933, 7.284], [2.215, 0.761, 11.426], [8.83, 1.099, 10.575], [0.127, 1.321, 8.893], [2.045, 4.529, 16.673], [5.944, 7.46, 7.96], [6.15, 8.318, 6.58], [1.986, 9.847, 12.125], [8.156, 7.47, 11.675], [9.814, 7.849, 9.373], [2.495, 0.69, 9.785], [8.635, 5.38, 7.695], [1.447, 2.0, 5.826], [5.484, 10.077, 11.677], [3.602, 1.435, 11.985], [8.899, 9.747, 13.69], [8.344, 4.498, 11.79], [9.695, 1.666, 11.842], [1.71, 0.561, 5.106], [4.177, 3.166, 9.36], [4.328, 7.958, 12.867], [3.375, 7.465, 6.064], [9.518, 6.581, 5.485], [5.229, 1.166, 11.972], [7.717, 8.217, 6.16], [4.394, 5.743, 9.378], [3.365, 7.484, 7.689], [2.111, 4.739, 6.209], [1.36, 5.841, 10.89], [8.258, 4.146, 8.671], [6.875, 0.624, 7.22], [3.033, 4.495, 7.505], [9.944, 7.774, 7.774], [5.956, 1.597, 13.343], [0.821, 1.648, 11.706], [5.924, 9.937, 6.672], [8.842, 2.826, 7.919], [10.008, 9.435, 9.697], [4.935, 7.755, 5.608], [0.576, 4.932, 6.708], [10.242, 9.147, 5.579], [0.287, 6.742, 10.016], [9.349, 0.34, 9.196], [5.714, 2.678, 9.313], [5.98, 1.523, 8.212], [8.364, 7.562, 10.073], [5.185, 8.5, 11.591], [8.717, 4.393, 10.203], [8.96, 8.637, 12.482], [1.67, 0.915, 8.436], [10.326, 1.927, 5.949], [8.086, 10.448, 8.065], [2.021, 4.682, 9.934], [2.432, 6.93, 11.355], [8.262, 3.377, 19.087], [10.213, 9.551, 14.657], [1.568, 4.722, 23.89], [10.315, 8.059, 16.361], [8.573, 6.167, 22.36], [10.364, 4.887, 18.973], [8.495, 6.42, 20.237], [10.399, 7.246, 19.649], [1.522, 7.169, 17.65], [1.218, 8.872, 19.936], [6.816, 2.331, 21.884], [7.721, 1.54, 18.271], [1.562, 2.278, 23.827], [5.474, 3.859, 14.951], [3.317, 3.574, 23.466], [7.008, 10.152, 18.749], [6.818, 3.581, 23.47], [5.383, 9.062, 16.65], [5.071, 9.972, 23.886], [0.032, 10.384, 19.305], [10.315, 7.574, 21.869], [3.122, 8.085, 19.853], [7.402, 4.844, 16.714], [1.674, 6.401, 20.295], [8.372, 5.309, 18.409], [3.449, 7.772, 16.832], [6.821, 10.301, 22.073], [8.574, 9.979, 23.884], [3.185, 2.219, 19.701], [3.321, 5.045, 22.074], [5.875, 1.729, 17.517], [7.12, 8.272, 19.693], [10.318, 10.3, 22.063], [3.316, 1.332, 17.877], [3.316, 2.324, 21.879], [3.794, 3.848, 18.588], [5.071, 0.915, 22.364], [10.321, 8.828, 23.452], [1.569, 0.912, 22.352], [10.31, 2.328, 21.873], [10.464, 1.833, 18.15], [0.338, 6.71, 14.874], [0.269, 9.849, 17.368], [8.569, 2.286, 23.836], [5.071, 6.163, 22.363], [3.04, 5.686, 13.96], [3.322, 8.826, 23.457], [6.831, 7.579, 21.878], [3.325, 7.572, 21.874], [3.323, 10.297, 22.066], [5.065, 4.724, 23.894], [1.978, 2.346, 15.231], [8.977, 1.091, 20.072], [1.571, 7.531, 23.822], [9.534, 6.863, 17.829], [10.278, 2.964, 19.81], [2.144, 5.191, 18.575], [8.581, 7.535, 23.835], [6.82, 5.052, 22.081], [8.42, 8.542, 16.41], [8.569, 0.919, 22.358], [1.57, 6.158, 22.356], [4.973, 10.431, 18.342], [5.064, 2.281, 23.84], [9.125, 8.897, 19.688], [5.076, 7.532, 23.833], [8.57, 4.729, 23.891], [10.32, 5.045, 22.07], [6.78, 6.834, 18.304], [6.826, 8.829, 23.462], [10.316, 3.575, 23.462], [1.572, 9.972, 23.877], [6.308, 6.236, 16.664], [8.711, 6.04, 12.204], [6.586, 7.095, 15.088], [9.757, 3.2, 14.996], [9.149, 3.15, 12.338], [6.538, 7.558, 11.906], [5.145, 8.734, 19.897], [2.47, 8.522, 15.326], [7.404, 2.741, 14.55], [5.197, 5.869, 13.771], [1.002, 4.604, 14.463], [1.699, 3.64, 19.931], [6.888, 8.794, 15.658], [1.463, 1.091, 20.227], [3.292, 9.253, 18.209], [0.783, 5.17, 12.251], [8.341, 1.447, 16.386], [3.856, 3.064, 16.465], [0.168, 1.241, 15.913], [7.428, 9.814, 14.323], [1.942, 7.923, 13.263], [4.774, 1.014, 20.143], [3.715, 6.576, 18.745]]}, "structure_after_r2SCAN": {"cell_angstrom": [10.5, 10.5, 29.0], "elements": "Si O Si O O O O O O Si O O O O Si Si O Si O Si O O O O Si O Si Si O O Si O O Si Si Si O O O Si O Si O O O Si Si Si Si O O O O O O O O O O O Si Si O O Si O O Si O O O O O O O Hf Hf O O Hf O O O Hf O O Hf O Hf O O Hf O Hf O O Hf Hf O O Hf O O Hf O O O O Hf Hf Hf O O O O O Hf O Hf O O O O O O O O Hf Hf O O O Hf Hf Hf O O O O O O Hf Hf O Al O O O O O O O Th Th Th O Al O O O O Th Th O Th O O", "tags": "00010100001101010001111001111001111101100101001000011001000111011110001111212111112121212121211111221211212122221112212222211211122122121222122211111111111111111111111", "positions_angstrom": [[9.522, 5.212, 6.328], [1.116, 10.161, 7.538], [8.882, 2.516, 6.321], [9.274, 0.783, 13.092], [2.77, 6.05, 5.495], [5.989, 2.049, 10.786], [8.828, 3.955, 5.544], [6.67, 3.954, 8.894], [2.35, 8.626, 5.613], [1.227, 9.735, 5.949], [4.699, 6.074, 15.885], [7.001, 4.281, 12.529], [7.623, 1.512, 6.054], [4.617, 8.248, 10.04], [9.323, 7.994, 6.268], [3.392, 4.511, 9.046], [2.025, 3.406, 5.233], [4.542, 7.228, 8.778], [2.175, 1.933, 7.284], [2.265, 0.818, 11.401], [8.841, 1.123, 10.554], [0.13, 1.315, 8.89], [2.231, 4.365, 16.34], [5.944, 7.46, 7.96], [6.15, 8.318, 6.58], [2.011, 9.904, 12.077], [8.12, 7.461, 11.544], [9.784, 7.855, 9.348], [2.529, 0.72, 9.765], [8.635, 5.38, 7.695], [1.447, 2.0, 5.826], [5.469, 10.112, 11.624], [3.636, 1.511, 11.98], [8.951, 9.681, 13.48], [8.399, 4.498, 11.734], [9.744, 1.687, 11.789], [1.71, 0.561, 5.106], [4.194, 3.159, 9.364], [4.3, 7.965, 12.779], [3.375, 7.465, 6.064], [9.518, 6.581, 5.485], [5.264, 1.192, 11.984], [7.717, 8.217, 6.16], [4.412, 5.733, 9.366], [3.365, 7.484, 7.689], [2.111, 4.739, 6.209], [1.343, 5.811, 10.757], [8.258, 4.146, 8.671], [6.875, 0.624, 7.22], [3.033, 4.495, 7.505], [9.944, 7.774, 7.774], [5.989, 1.561, 13.367], [0.869, 1.712, 11.663], [5.924, 9.937, 6.672], [8.842, 2.826, 7.919], [9.991, 9.432, 9.698], [4.935, 7.755, 5.608], [0.576, 4.932, 6.708], [10.242, 9.147, 5.579], [0.249, 6.734, 9.956], [9.346, 0.339, 9.186], [5.73, 2.672, 9.32], [5.98, 1.523, 8.212], [8.304, 7.526, 9.943], [5.168, 8.542, 11.538], [8.79, 4.364, 10.167], [9.01, 8.641, 12.224], [1.67, 0.915, 8.436], [10.326, 1.927, 5.949], [8.086, 10.448, 8.065], [2.005, 4.626, 9.853], [2.447, 6.892, 11.159], [8.471, 3.158, 18.726], [10.296, 9.395, 14.37], [1.792, 4.49, 23.501], [10.421, 7.915, 16.057], [8.797, 5.935, 21.971], [10.569, 4.673, 18.588], [8.7, 6.182, 19.841], [10.62, 7.025, 19.227], [1.636, 7.006, 17.414], [1.406, 8.657, 19.612], [7.04, 2.1, 21.495], [7.837, 1.325, 17.975], [1.785, 2.047, 23.438], [5.512, 3.841, 14.738], [3.54, 3.342, 23.077], [7.175, 9.932, 18.386], [7.042, 3.349, 23.081], [5.472, 8.878, 16.304], [5.295, 9.741, 23.497], [0.241, 10.176, 18.978], [10.538, 7.342, 21.48], [3.303, 7.872, 19.501], [7.519, 4.578, 16.341], [1.877, 6.177, 19.932], [8.556, 5.079, 18.045], [3.546, 7.64, 16.508], [7.045, 10.069, 21.684], [8.797, 9.747, 23.495], [3.391, 2.011, 19.336], [3.545, 4.813, 21.685], [6.042, 1.544, 17.109], [7.32, 8.042, 19.296], [10.541, 10.068, 21.674], [3.483, 1.106, 17.52], [3.539, 2.092, 21.49], [3.992, 3.62, 18.207], [5.295, 0.684, 21.975], [10.544, 8.596, 23.063], [1.792, 0.681, 21.963], [10.533, 2.096, 21.484], [10.76, 1.653, 17.829], [0.394, 6.593, 14.584], [0.431, 9.678, 17.053], [8.793, 2.054, 23.447], [5.295, 5.932, 21.974], [3.032, 5.622, 13.696], [3.546, 8.595, 23.068], [7.055, 7.348, 21.489], [3.548, 7.341, 21.485], [3.546, 10.065, 21.677], [5.289, 4.493, 23.505], [2.097, 2.208, 14.837], [9.173, 0.873, 19.71], [1.794, 7.299, 23.433], [9.671, 6.601, 17.409], [10.483, 2.77, 19.443], [2.352, 4.962, 18.241], [8.804, 7.304, 23.446], [7.044, 4.82, 21.692], [8.53, 8.438, 16.174], [8.792, 0.688, 21.969], [1.794, 5.927, 21.967], [5.139, 10.211, 17.978], [5.287, 2.05, 23.451], [9.323, 8.659, 19.286], [5.3, 7.3, 23.444], [8.794, 4.498, 23.502], [10.543, 4.814, 21.681], [6.93, 6.56, 17.949], [7.05, 8.597, 23.073], [10.54, 3.344, 23.073], [1.795, 9.741, 23.488], [6.418, 5.994, 16.325], [8.68, 6.061, 12.118], [6.769, 6.891, 14.801], [9.888, 3.099, 14.896], [9.22, 3.164, 12.309], [6.519, 7.586, 11.803], [5.345, 8.51, 19.506], [2.416, 8.435, 15.139], [7.525, 2.766, 14.526], [5.19, 5.792, 13.5], [1.105, 4.469, 14.244], [1.907, 3.43, 19.602], [7.01, 8.588, 15.383], [1.71, 0.858, 19.869], [3.432, 9.089, 17.905], [0.722, 5.149, 12.08], [8.537, 1.251, 16.143], [3.97, 2.791, 16.073], [0.31, 1.071, 15.622], [7.477, 9.662, 14.078], [1.894, 7.885, 13.059], [5.01, 0.824, 19.763], [3.889, 6.382, 18.368]]}, "run_times": ["melt and quench of 2 cells with the learned potential PET-MAD, 64 runs (167 atoms): 3,600 to 5,682 s each on 4 vCPUs (AMD EPYC).", "r²SCAN relaxation, 127 runs (167 atoms): 162 to 1,112 s each on 16 vCPUs (AMD EPYC, Intel Xeon).", "HSE06 single point, 4 runs (167 atoms): 688 to 862 s each on 16 vCPUs (AMD EPYC, Intel Xeon)."]}